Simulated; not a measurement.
{"formula": "Y2Rh3PdGa4", "space_group": "P-4m2", "property": "plasma frequency and Fermi velocity", "method": {"name": "r²SCAN", "program": "The DFT code and BoltzTraP2 26.3.1", "known_error": "In our tests on 28 metals, its plasma frequencies missed the measured ones by 13% in the median and were mostly too high, most of all in the magnets Fe and FeSn, at 1.7 and 2.6 times the measured."}, "notes": ["BoltzTraP2 interpolated the bands from 126 irreducible k-points. The sums over the Fermi surface are at 300 K, without spin–orbit coupling. The plasma frequency is Drude's, unscreened. All electrons are taken to have one mean free path λ, which isn't calculated. Correlations that make electrons heavier are left out."], "values": {"plasma_frequency_eV": 4.46, "rms_fermi_velocity_1e5_m_per_s": 5.23, "resistivity_times_mean_free_path_1e-16_ohm_m2": 13.7, "lowest_plasma_frequency_eV": 3.6, "highest_plasma_frequency_eV": 4.83, "resistivity_times_mean_free_path_along_best_axis_1e-16_ohm_m2": 11.1, "resistivity_times_mean_free_path_along_worst_axis_1e-16_ohm_m2": 25.1}, "structure": {"cell": {"a": 4.169, "c": 10.241}, "sites": [["Y", "2g", 0, 0.5, 0.2493], ["Rh", "1a", 0, 0, 0], ["Rh", "2g", 0, 0.5, 0.6322], ["Pd", "1b", 0.5, 0.5, 0], ["Ga", "1c", 0.5, 0.5, 0.5], ["Ga", "1d", 0, 0, 0.5], ["Ga", "2g", 0, 0.5, 0.8691]], "relaxed_in": "r²SCAN", "starting_structure": "a calculated one from the Alexandria database"}, "ground_state": {"method": "r²SCAN", "program": "dft", "energy_above_hull_meV_per_atom": 23, "magnetic_order": "none"}, "notes_on_the_results": {"notes": ["The plasma frequency is 4.83 eV in the ab plane and 3.60 along c, with a root mean square of 4.46. On their own k-mesh, these sums have 0.50 states per eV and atom at the Fermi level.", "The resistivity times λ is 11.1 × 10⁻¹⁶ Ω m² in the ab plane and 25.1 along c, with a harmonic mean of 13.7."]}, "run_times": {"this_property": ["r²SCAN single point with band energies (10 atoms, 256 k-points, bands at 50 k-points): 26 s on 4 vCPUs (AMD EPYC).", "r²SCAN single point with band energies, 2 runs (10 atoms, 256 k-points): 13 s (bands at 126 k-points) and 29 s (bands at 320 k-points) on 16 vCPUs (AMD EPYC).", "BoltzTraP2, band interpolation and Boltzmann transport, 2 runs (10 atoms, 10 bands): 6 s (50 irreducible k-points) and 7 s (126 irreducible k-points) on 4 vCPUs (AMD EPYC).", "Together these used 14 vCPU-minutes."]}}